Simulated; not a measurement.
{"subject": "A step of wet etching: the Si–O bond of SiH(SiH₃)₂–OH, attacked in water by H₃PO₄, with 3 further water molecules", "context": "The cluster is a free molecule that stands for one site of silicon, with no lattice to hold it. The etchant is met in hot phosphoric acid. Clusters and etchants are crossed systematically, so this needn't be a workable etch, and one step's rate isn't a film's etch rate.", "cluster_smiles": "[SiH3][SiH:1]([SiH3])[OH:2]", "etchant_smiles": "[OH:3]P(O)(O)=O", "numbered_atoms": "1 is the centre, 2 leaves it, and 3 or an atom like it attacks. Protons on N, O, S and halogens are free to move, so the names are of the starting forms.", "total_charge": 0, "method": {"search": "A learned potential (OrbMol-v2), with a correction for the solvent that we fitted to DFT, searched at random for the complexes, intermediates and saddles, with protons passing directly or by way of the other molecules. It kept only paths on which the named etchant breaks the named bond, though a water may bind the centre too, and which leave the cluster's other bonds whole. So an attack by another of the molecules, on another bond or on a capping group may be faster. Most of that search ran on a quicker network that we taught to copy the potential, which then refined the lowest. All structures are closed shells, so no path by way of radicals, or of the solid's own electrons and holes, was searched.", "structures_and_vibrations": "B3LYP-D4 in PySCF, in a C-PCM continuum of water with SMD's radii (but at least 2 Å for metals), then converged the lowest candidates, followed each saddle downhill to both its ends by relaxations in short steps, and gave the vibrations, by differences of its forces. Its basis is def2-SVP on H to F, and def2-TZVP on heavier atoms without the main groups' f functions, with diffuse functions on N, chalcogens and halogens. Every structure, vibration and energy here is from DFT or beyond. ", "energies": "Final energies are single points by PySCF, in the def2-TZVPD basis with density fitting, in SMD's continuum of water at 25 °C, with SMD18's radii for Br and I and at least 2 Å for each metal. Elements past Kr have def2's scalar-relativistic core potentials, and there is no other relativity, no spin–orbit coupling and no counterpoise correction. The second continuum is C-PCM, with 1.2 times the van der Waals radii (1.32 Å for H, and at least 2.4 Å for metals) and no surface tensions. The values in a vacuum are on the same structures. There most ions with two or more negative charges don't bind their last electrons, which only the basis holds in. CCSD(T) is a composite estimate of its basis limit in a vacuum, with ωB97M-V's solvation energy added: Hartree–Fock in quadruple zeta, MP2's correlation extrapolated from triple and quadruple zeta (both by PySCF), and Psi4's DLPNO-CCSD(T) less its local MP2 in triple zeta, with its normal cut-offs, but for a tight one on pairs and looser ones on triples. The bases are jun-cc-pV(n+d)Z for H, B to F and Al to Cl, cc-pwCVnZ for the d block, and aug-cc-pwCVnZ less its highest diffuse shell for the heavier p block, with core potentials from Cu on. The d block's outer cores and the heavier p block's d shells are correlated, and other cores are frozen. On 14 small reactions of ours, the local approximation was 0.014 eV (0.6% of their mean size) from canonical CCSD(T) on average, and at most 0.04 eV (3%), and bound every complex a little too weakly.", "charges_and_bond_orders": "Charges, Wiberg's bond orders (both in intrinsic atomic orbitals) and frontier levels are ωB97M-V's in SMD. Atoms are numbered by their lines in that point's own structure, and angles are in degrees.", "free_energies": "A free energy adds to each method's energy the zero-point and thermal terms of a rigid rotor and harmonic oscillator, with Grimme's free-rotor entropy for soft modes, at 1 mol/L. Each state is the lowest arrangement that was found for it, with no symmetry number or entropy of conformers, so values are for one bond. Changes of conformer and of hydrogen bonds, the moves of protons away from an intermediate's centre or within the reactants' and products' complexes, and a metal's uptake of water are all taken to be fast.", "barriers_and_rates": "The barrier is the largest rise in free energy along the path, from the separate reactants, their complex, or any intermediate that is reached before that rise's top. B3LYP-D4, with estimated thermal terms, judges which minima off the path are so reached. But where such a minimum seemed deep enough to raise the barrier, and its way in lay within about 30 kJ/mol of that top, ωB97M-V at 25 °C settles it for all methods. Every method's barrier is along the path that is lowest by ωB97M-V, which needn't be its own lowest. Rates are Eyring's, with no tunnelling or recrossing. The continuum is that of pure water at 25 °C at every temperature, which is a rough stand-in for a hot or concentrated bath, and its own entropy is counted in the energy. Bringing molecules together costs a gas's entropy here, so a barrier from the separate reactants probably grows too fast with temperature, by roughly 15 kJ/mol in 100 K, and these rates give no reliable activation energy."}, "known_errors": "These calculations missed their check against measurements, in every method. On 31 measured rates of molecules in water, ωB97M-V's barriers are 13 kJ/mol (17%) off on average, which is over a hundredfold in rate. It orders 49 of 53 clearly different pairs of molecules' rates rightly, but its differences are about as far off as the measured ones are large. Against 19 etch rates of Si, Ge and their compounds, each taken as one site's barrier, it's 27 kJ/mol (30%) off, and orders only 16 of 21 clear pairs rightly, so it doesn't predict selectivities. Its 22 activation energies are 30 kJ/mol (51%) too low on average. No molecule tested an oxidation, fluoride's attack on Si, or any bond of Si or Ge but Si–O, and nothing tested HfO₂, ZrO₂, a low-k film or any III–V compound but AlN. For Si–O bonds, ωB97M-V's barriers are 13 kJ/mol (19%) too high on average for four methylsiloxanes with H₃O⁺ and OH⁻, but 30 (30%) too low against six etch rates of silica. In our own tests, three new searches in place of the one, with an earlier and less thorough way of following them up, moved 102 barriers by 4 kJ/mol (6%) on average, 13 of them by over 10, and by at most 26. Converging and vibrating the structures again in a triple-zeta basis on every atom moved 21 smaller cases' barriers by 1.2 kJ/mol (1.4%) on average, and by at most 4. The forces leave out the grid's response. Adding it, on a finer grid, moved 34 structures' free energies by 0.3 kJ/mol on average (0.4% of a typical barrier), and by at most 3.", "separate_reactants": {"about": "The zero of every level is the cluster alone at 1 mol/L, and the etchant together with its waters at 1 mol/L, each in the continuum.", "cluster": {"centre": "Si2", "centre's_charge": 0.7, "centre's_neighbours": [{"atoms": "Si2–O1", "group": "OH, which leaves", "length_ang": 1.676, "bond_order": 0.74, "charge": -0.91, "hydrogen_bonds_accepted": 0}, {"atoms": "Si2–Si3", "group": "SiH₃", "length_ang": 2.355, "bond_order": 0.96, "charge": 0.35, "angle_from_the_leaving_atom": 112}, {"atoms": "Si2–Si4", "group": "SiH₃", "length_ang": 2.355, "bond_order": 0.96, "charge": 0.35, "angle_from_the_leaving_atom": 112}, {"atoms": "Si2–H6", "group": "H", "length_ang": 1.486, "bond_order": 0.93, "charge": -0.14, "angle_from_the_leaving_atom": 104}], "highest_filled_eV": -9.28, "lowest_empty_eV": 0.769}, "etchant_with_its_waters": {"molecules": "H₃PO₄ + 3 H₂O", "highest_filled_eV": -11.023, "imaginary_modes_counted_as_real_per_cm": ["14i"]}}, "mechanism": "direct: no adduct of the new group was found to lie on the path", "lowest_path_found": [{"point": "the reactants' complex", "molecules": "H₃PO₄ + Si₃H₈O + 3 H₂O", "free_energy_at_25_C_kJ_per_mol": {"ωB97M-V": 28.5, "PBE0-D3(BJ)": 22.4, "r²SCAN-D4": 23.4, "LC-ωPBE-D3(BJ)": 28.3, "ωB97M-V in C-PCM": 30.8}, "energy_without_thermal_terms_by_ωB97M-V_kJ_per_mol": -39.1, "centre": "Si2", "centre's_charge": 0.66, "centre's_neighbours": [{"atoms": "Si2–O4", "group": "OH, which leaves", "length_ang": 1.687, "bond_order": 0.71, "charge": -0.85, "hydrogen_bonds_accepted": 2}, {"atoms": "Si2–Si1", "group": "SiH₃", "length_ang": 2.355, "bond_order": 0.97, "charge": 0.35, "angle_from_the_leaving_atom": 109}, {"atoms": "Si2–Si3", "group": "SiH₃", "length_ang": 2.352, "bond_order": 0.97, "charge": 0.37, "angle_from_the_leaving_atom": 110}, {"atoms": "Si2–H16", "group": "H", "length_ang": 1.485, "bond_order": 0.94, "charge": -0.13, "angle_from_the_leaving_atom": 105}]}, {"point": "saddle 1", "what": "Between the two ends of its descents, Si2–O9 forms, Si2–O4 breaks, H24 moves from O12 to O10, H26 moves from O10 to O11 and H27 moves from O11 to O4.", "unstable_mode_per_cm": "388i", "that_mode_mostly_changes": ["O4–H27", "O11–H27"], "free_energy_at_25_C_kJ_per_mol": {"ωB97M-V": 58.1, "PBE0-D3(BJ)": 56.5, "r²SCAN-D4": 57.2, "LC-ωPBE-D3(BJ)": 54.0, "ωB97M-V in C-PCM": 61.9}, "energy_without_thermal_terms_by_ωB97M-V_kJ_per_mol": -0.3, "centre": "Si2", "centre's_charge": 0.63, "centre's_neighbours": [{"atoms": "Si2–O4", "group": "OH, which leaves", "length_ang": 1.815, "bond_order": 0.51, "charge": -0.8, "hydrogen_bonds_accepted": 1}, {"atoms": "Si2–Si1", "group": "SiH₃", "length_ang": 2.338, "bond_order": 0.97, "charge": 0.4, "angle_from_the_leaving_atom": 101}, {"atoms": "Si2–Si3", "group": "SiH₃", "length_ang": 2.339, "bond_order": 0.97, "charge": 0.37, "angle_from_the_leaving_atom": 101}, {"atoms": "Si2–O9", "group": "O(P)", "length_ang": 2.179, "bond_order": 0.25, "charge": -1.01, "hydrogen_bonds_accepted": 0, "angle_from_the_leaving_atom": 178}, {"atoms": "Si2–H16", "group": "H", "length_ang": 1.476, "bond_order": 0.93, "charge": -0.14, "angle_from_the_leaving_atom": 92}], "other_changing_bonds": [{"atoms": "O4–H27", "length_ang": 1.267, "bond_order": 0.36}, {"atoms": "O10–H26", "length_ang": 1.524, "bond_order": 0.19}, {"atoms": "O11–H26", "length_ang": 1.031, "bond_order": 0.64}, {"atoms": "O11–H27", "length_ang": 1.154, "bond_order": 0.47}]}, {"point": "the products' complex", "molecules": "Si₃H₉PO₄ + 4 H₂O", "free_energy_at_25_C_kJ_per_mol": {"ωB97M-V": 12.7, "PBE0-D3(BJ)": 6.9, "r²SCAN-D4": 8.0, "LC-ωPBE-D3(BJ)": 10.2, "ωB97M-V in C-PCM": 5.0}, "energy_without_thermal_terms_by_ωB97M-V_kJ_per_mol": -47.4, "centre": "Si2", "centre's_charge": 0.65, "centre's_neighbours": [{"atoms": "Si2–O4", "group": "OH₂, which leaves", "length_ang": 6.951, "bond_order": 0, "charge": -0.74, "hydrogen_bonds_accepted": 2}, {"atoms": "Si2–Si1", "group": "SiH₃", "length_ang": 2.351, "bond_order": 0.97, "charge": 0.37}, {"atoms": "Si2–Si3", "group": "SiH₃", "length_ang": 2.352, "bond_order": 0.97, "charge": 0.38}, {"atoms": "Si2–O9", "group": "O(P)", "length_ang": 1.7, "bond_order": 0.65, "charge": -0.96, "hydrogen_bonds_accepted": 0}, {"atoms": "Si2–H16", "group": "H", "length_ang": 1.483, "bond_order": 0.94, "charge": -0.12}]}], "barrier": {"at_25_C_kJ_per_mol": {"ωB97M-V": 58.1, "PBE0-D3(BJ)": 56.5, "r²SCAN-D4": 57.2, "LC-ωPBE-D3(BJ)": 54.0, "ωB97M-V in C-PCM": 61.9}, "range_over_the_methods_kJ_per_mol": 7.9, "that_range_as_percent_of_ωB97M-V's_barrier": 14, "by_ωB97M-V_it_runs": "from the separate reactants to saddle 1", "its_parts_by_ωB97M-V_kJ_per_mol": {"energy_in_a_vacuum": -50.1, "the_continuum": 49.7, "zero_point_energy": 2.2, "thermal_enthalpy": -1.9, "minus_T_times_entropy": 58.2}, "the_same_rise_by_the_structures'_B3LYP-D4_kJ_per_mol": 61.6}, "rates": [{"celsius": 25, "barrier_by_ωB97M-V_kJ_per_mol": 58.1, "log10_of_the_rate_per_second_with_1_mol_per_L_of_etchant": {"ωB97M-V": 2.6, "PBE0-D3(BJ)": 2.9, "r²SCAN-D4": 2.8, "LC-ωPBE-D3(BJ)": 3.3, "ωB97M-V in C-PCM": 2.0}, "log10_of_the_dilute_rate_constant_from_the_separate_reactants_by_ωB97M-V_L_per_mol_s": 2.6}, {"celsius": 80, "barrier_by_ωB97M-V_kJ_per_mol": 69.2, "log10_of_the_rate_per_second_with_1_mol_per_L_of_etchant": {"ωB97M-V": 2.6, "PBE0-D3(BJ)": 2.9, "r²SCAN-D4": 2.8, "LC-ωPBE-D3(BJ)": 3.2, "ωB97M-V in C-PCM": 2.1}}, {"celsius": 160, "barrier_by_ωB97M-V_kJ_per_mol": 85.2, "log10_of_the_rate_per_second_with_1_mol_per_L_of_etchant": {"ωB97M-V": 2.7, "PBE0-D3(BJ)": 2.9, "r²SCAN-D4": 2.8, "LC-ωPBE-D3(BJ)": 3.2, "ωB97M-V in C-PCM": 2.2}}], "another_path": {"mechanism": "associative: the centre takes a new group, and the bond breaks afterwards", "points": ["the reactants' complex", {"point": "saddle 2", "what": "Between the two ends of its descents, Si2–O9 forms, H24 moves from O12 to O10, H26 moves from O10 to O11 and H27 moves from O11 to O4.", "unstable_mode_per_cm": "361i", "that_mode_mostly_changes": ["O4–H27", "O11–H27"], "free_energy_at_25_C_kJ_per_mol": {"ωB97M-V": 58.3, "PBE0-D3(BJ)": 57.5, "r²SCAN-D4": 57.6, "LC-ωPBE-D3(BJ)": 55.0, "ωB97M-V in C-PCM": 61.0}, "energy_without_thermal_terms_by_ωB97M-V_kJ_per_mol": 0.6, "centre": "Si2", "centre's_charge": 0.63, "centre's_neighbours": [{"atoms": "Si2–O4", "group": "OH, which leaves", "length_ang": 1.81, "bond_order": 0.51, "charge": -0.8, "hydrogen_bonds_accepted": 1}, {"atoms": "Si2–Si1", "group": "SiH₃", "length_ang": 2.338, "bond_order": 0.97, "charge": 0.4, "angle_from_the_leaving_atom": 101}, {"atoms": "Si2–Si3", "group": "SiH₃", "length_ang": 2.34, "bond_order": 0.97, "charge": 0.37, "angle_from_the_leaving_atom": 102}, {"atoms": "Si2–O9", "group": "O(P)", "length_ang": 2.192, "bond_order": 0.25, "charge": -1.01, "hydrogen_bonds_accepted": 0, "angle_from_the_leaving_atom": 178}, {"atoms": "Si2–H16", "group": "H", "length_ang": 1.476, "bond_order": 0.93, "charge": -0.14, "angle_from_the_leaving_atom": 93}], "other_changing_bonds": [{"atoms": "O4–H27", "length_ang": 1.269, "bond_order": 0.36}, {"atoms": "O10–H26", "length_ang": 1.516, "bond_order": 0.2}, {"atoms": "O11–H26", "length_ang": 1.033, "bond_order": 0.64}, {"atoms": "O11–H27", "length_ang": 1.152, "bond_order": 0.47}]}, {"point": "intermediate 1", "what": "an adduct", "molecules": "Si₃H₁₁PO₅ + 3 H₂O", "free_energy_at_25_C_kJ_per_mol": {"ωB97M-V": 39.2, "PBE0-D3(BJ)": 44.4, "r²SCAN-D4": 47.7, "LC-ωPBE-D3(BJ)": 39.6, "ωB97M-V in C-PCM": 34.9}, "energy_without_thermal_terms_by_ωB97M-V_kJ_per_mol": -20.8, "centre": "Si2", "centre's_charge": 0.61, "centre's_neighbours": [{"atoms": "Si2–O4", "group": "OH₂, which leaves", "length_ang": 2.427, "bond_order": 0.17, "charge": -0.76, "hydrogen_bonds_accepted": 0}, {"atoms": "Si2–Si1", "group": "SiH₃", "length_ang": 2.342, "bond_order": 0.98, "charge": 0.4, "angle_from_the_leaving_atom": 80}, {"atoms": "Si2–Si3", "group": "SiH₃", "length_ang": 2.343, "bond_order": 0.98, "charge": 0.4, "angle_from_the_leaving_atom": 86}, {"atoms": "Si2–O9", "group": "O(P)", "length_ang": 1.771, "bond_order": 0.54, "charge": -0.97, "hydrogen_bonds_accepted": 0, "angle_from_the_leaving_atom": 176}, {"atoms": "Si2–H16", "group": "H", "length_ang": 1.476, "bond_order": 0.93, "charge": -0.13, "angle_from_the_leaving_atom": 76}]}, {"point": "held point 1", "what": "No lower saddle was found for this part, in which Si2–O4 breaks. In its place this is the structure relaxed with Si2–O4 held apart, from which DFT falls to the bonded side when it's let go.", "force_left_on_that_bond_eV_per_ang": 0.1, "free_energy_at_25_C_kJ_per_mol": {"ωB97M-V": 43.7, "PBE0-D3(BJ)": 47.5, "r²SCAN-D4": 50.6, "LC-ωPBE-D3(BJ)": 42.9, "ωB97M-V in C-PCM": 42.1}, "energy_without_thermal_terms_by_ωB97M-V_kJ_per_mol": -9.6, "centre": "Si2", "centre's_charge": 0.62, "centre's_neighbours": [{"atoms": "Si2–O4", "group": "OH₂, which leaves", "length_ang": 3.367, "bond_order": 0, "charge": -0.83, "hydrogen_bonds_accepted": 0}, {"atoms": "Si2–Si1", "group": "SiH₃", "length_ang": 2.352, "bond_order": 0.97, "charge": 0.39, "angle_from_the_leaving_atom": 73}, {"atoms": "Si2–Si3", "group": "SiH₃", "length_ang": 2.346, "bond_order": 0.98, "charge": 0.4, "angle_from_the_leaving_atom": 84}, {"atoms": "Si2–O9", "group": "O(P)", "length_ang": 1.715, "bond_order": 0.63, "charge": -0.96, "hydrogen_bonds_accepted": 0, "angle_from_the_leaving_atom": 172}, {"atoms": "Si2–H16", "group": "H", "length_ang": 1.479, "bond_order": 0.93, "charge": -0.13, "angle_from_the_leaving_atom": 68}], "other_imaginary_modes_counted_as_real_per_cm": ["27i"]}, "the products' complex"], "barrier_at_25_C_kJ_per_mol": {"ωB97M-V": 58.3, "PBE0-D3(BJ)": 57.5, "r²SCAN-D4": 57.6, "LC-ωPBE-D3(BJ)": 55.0, "ωB97M-V in C-PCM": 61.0}}, "net_reaction": {"about": "That bond's reaction with the neutral reagent, between separate molecules in the continuum with no explicit water, each at 1 mol/L but for water, which is pure. Against eight measured equilibria, ωB97M-V's net reactions are 28 kJ/mol (109%) too favourable for the four in which HF replaces a borate's OH, and 6 (47%) off on average for the rest.", "smiles": "O=P(O)(O)O + O[SiH]([SiH3])[SiH3] >> O + O=P(O)(O)O[SiH]([SiH3])[SiH3]", "free_energy_at_25_C_kJ_per_mol": {"ωB97M-V": 2.0, "PBE0-D3(BJ)": 2.5, "r²SCAN-D4": 5.8, "LC-ωPBE-D3(BJ)": -1.8, "CCSD(T)": 0.4, "ωB97M-V in C-PCM": 4.3}, "energy_without_thermal_terms_by_ωB97M-V_kJ_per_mol": -19.8}, "other_saddles_or_held_points": {"about": "These are the structures' own B3LYP-D4 energies, with no thermal terms, above the reactants' complex. None is on the paths above.", "list": [{"between": ["the reactants' complex", "an adduct"], "is_a_saddle": true, "energy_kJ_per_mol": 58.2, "changing_bonds_ang": ["Si–O 2.48", "O–H 1.61", "O–H 1.32", "O–H 1.12"]}, {"between": ["the products' complex", "an adduct"], "is_a_saddle": true, "energy_kJ_per_mol": 59.2, "changing_bonds_ang": ["Si–O 2.23", "O–H 1.42", "O–H 1.07"]}]}, "starts_in_the_search": 9629, "series": ["Si–OH, with H or SiH₃ on the centre, in which what changes is the number of SiH₃ groups on the centre", "SiH(SiH₃)₂–OH with each etchant"], "structures_ang": {"the separate cluster": ["O -0.884 -1.201 -1.616", "Si -0.354 0.138 -0.758", "Si -1.498 0.364 1.288", "Si 1.972 0.069 -0.392", "H -0.777 -2.074 -1.207", "H -0.682 1.289 -1.640", "H -1.045 1.600 1.982", "H -2.969 0.446 1.080", "H -1.213 -0.800 2.169", "H 2.719 -0.046 -1.674", "H 2.406 1.311 0.303", "H 2.326 -1.096 0.463"], "the reactants' complex": ["Si -1.534 -2.863 0.404", "Si -1.231 -0.904 1.675", "Si -0.042 -1.329 3.659", "O -0.418 0.242 0.741", "O -1.486 0.699 -1.657", "P -0.607 0.245 -2.888", "O 0.273 -0.974 -2.408", "O 0.364 1.436 -3.233", "O -1.442 -0.112 -4.051", "O 1.904 -0.233 -0.464", "O 1.804 2.350 -1.246", "O 0.121 2.983 0.763", "H -0.212 -3.410 0.002", "H -2.330 -2.589 -0.821", "H -2.243 -3.887 1.218", "H -2.543 -0.279 1.983", "H 0.139 -0.084 4.451", "H -0.783 -2.321 4.483", "H 1.299 -1.885 3.336", "H 0.499 0.005 0.432", "H -1.084 0.576 -0.747", "H 0.950 -0.774 -1.693", "H 0.919 1.815 -2.476", "H 2.147 0.693 -0.712", "H 2.706 -0.679 -0.150", "H 1.217 2.707 -0.524", "H 2.469 3.029 -1.435", "H -0.198 2.061 0.882", "H -0.658 3.484 0.474"], "saddle 1": ["Si -0.616 0.022 -3.215", "Si -0.106 -0.504 -0.995", "Si 2.122 -0.828 -0.361", "O -0.750 -2.198 -0.893", "O 0.946 4.025 -0.697", "P 0.182 2.708 -0.191", "O -1.383 2.996 -0.413", "O 0.399 2.621 1.279", "O 0.601 1.555 -1.075", "O 0.190 -1.682 2.981", "O -0.977 -3.206 1.296", "O -0.790 0.813 2.902", "H -1.222 -1.118 -3.960", "H -1.583 1.154 -3.252", "H 0.609 0.439 -3.946", "H -1.037 -0.026 0.047", "H 2.417 -0.102 0.904", "H 3.048 -0.319 -1.408", "H 2.447 -2.266 -0.137", "H -0.382 -2.852 -1.509", "H 0.982 4.122 -1.664", "H -1.679 2.914 -1.336", "H -0.788 1.226 3.779", "H -0.119 -0.734 2.932", "H -1.917 -3.251 1.542", "H -0.510 -2.589 1.977", "H -0.885 -2.737 0.246", "H 1.152 -1.655 2.864", "H -0.352 1.471 2.303"], "the products' complex": ["Si -3.738 -0.050 -0.790", "Si -2.238 -1.607 -1.716", "Si -1.958 -3.507 -0.359", "O 2.735 1.802 1.741", "O 0.192 -0.960 0.318", "P 0.261 -0.114 -0.999", "O -0.431 1.263 -0.730", "O 1.617 -0.008 -1.597", "O -0.729 -0.863 -1.960", "O 3.844 0.120 -0.034", "O 0.692 0.206 2.527", "O 0.990 3.170 0.190", "H -5.086 -0.677 -0.742", "H -3.324 0.300 0.592", "H -3.805 1.186 -1.610", "H -2.656 -1.995 -3.084", "H -3.062 -4.463 -0.642", "H -0.660 -4.164 -0.663", "H -2.002 -3.148 1.081", "H 4.560 0.487 -0.574", "H 0.387 -0.474 1.207", "H 0.165 2.029 -0.378", "H 1.471 3.636 -0.512", "H 3.254 1.217 1.124", "H 3.067 0.051 -0.644", "H -0.053 0.768 2.794", "H 3.374 2.204 2.349", "H 1.442 0.829 2.344", "H 1.689 2.763 0.766"], "saddle 2": ["Si -0.417 -0.132 -3.294", "Si -0.004 -0.571 -1.035", "Si 2.201 -0.805 -0.287", "O -0.621 -2.267 -0.899", "O 0.943 3.939 -0.997", "P 0.170 2.681 -0.368", "O -1.387 2.931 -0.678", "O 0.297 2.652 1.119", "O 0.671 1.509 -1.175", "O 0.222 -1.578 2.858", "O -1.036 -3.162 1.311", "O -0.890 0.866 2.765", "H -0.962 -1.312 -4.024", "H -1.405 0.974 -3.422", "H 0.833 0.285 -3.983", "H -0.990 -0.066 -0.059", "H 2.446 0.033 0.916", "H 3.153 -0.374 -1.346", "H 2.537 -2.215 0.065", "H -0.206 -2.942 -1.461", "H 0.783 4.777 -0.529", "H -1.620 2.873 -1.620", "H -0.913 1.305 3.628", "H -0.169 -0.660 2.843", "H -1.989 -3.123 1.500", "H -0.563 -2.531 1.979", "H -0.851 -2.754 0.249", "H 0.222 -1.849 3.789", "H -0.453 1.516 2.154"], "intermediate 1": ["Si 1.344 0.502 -2.892", "Si 0.211 -0.027 -0.911", "Si -1.806 -1.214 -1.011", "O -1.080 1.894 -1.640", "O 3.063 -2.856 0.473", "P 2.383 -1.445 0.708", "O 2.059 -1.311 2.145", "O 3.378 -0.333 0.163", "O 1.201 -1.352 -0.278", "O -0.534 -0.886 2.953", "O -1.183 1.747 2.659", "O -2.694 2.288 0.471", "H 0.388 0.638 -4.021", "H 2.323 -0.565 -3.233", "H 2.081 1.784 -2.745", "H 0.357 0.945 0.190", "H -2.366 -1.356 0.362", "H -1.538 -2.580 -1.536", "H -2.823 -0.564 -1.875", "H -1.640 1.780 -2.423", "H 3.334 -3.049 -0.442", "H 0.387 -1.062 2.647", "H 4.140 -0.140 0.738", "H -1.098 -1.435 2.387", "H -1.607 2.001 3.492", "H -2.176 2.057 1.286", "H -0.952 0.789 2.767", "H -1.712 2.082 -0.892", "H -3.440 1.669 0.460"], "held point 1": ["Si 1.205 0.411 -2.826", "Si 0.226 -0.227 -0.785", "Si -1.865 -1.273 -0.976", "O -1.432 2.485 -1.897", "O 3.182 -2.863 0.544", "P 2.444 -1.501 0.845", "O 2.133 -1.423 2.287", "O 3.341 -0.318 0.291", "O 1.222 -1.449 -0.111", "O -0.510 -1.017 3.026", "O -1.134 1.622 2.635", "O -2.766 1.957 0.460", "H 0.174 0.518 -3.889", "H 2.191 -0.628 -3.225", "H 1.909 1.713 -2.697", "H 0.234 0.882 0.195", "H -2.429 -1.545 0.372", "H -1.668 -2.568 -1.680", "H -2.809 -0.439 -1.758", "H -1.914 1.988 -2.573", "H 3.446 -3.011 -0.382", "H 0.423 -1.189 2.764", "H 4.116 -0.084 0.833", "H -1.042 -1.580 2.443", "H -0.293 2.062 2.443", "H -2.175 1.838 1.246", "H -0.896 0.668 2.758", "H -1.927 2.314 -1.060", "H -3.387 2.656 0.717"]}, "run_times": ["search by a learned potential (OrbMol-v2) plus a model of solvation (29 atoms): 612 s on 32 vCPUs (Intel Xeon).", "convergence of saddles, with the descents to their ends, by B3LYP-D4 in C-PCM water, in PySCF, 6 runs (29 atoms): 690 to 1,809 s each on 16 vCPUs (AMD EPYC, Intel Xeon).", "relaxation of the lowest candidates by B3LYP-D4 in C-PCM water, in PySCF, 3 runs (29 atoms): 473 to 552 s each on 16 vCPUs (AMD EPYC, Intel Xeon).", "vibrations by B3LYP-D4 in C-PCM water, in PySCF, 6 runs (29 atoms): 696 to 1,078 s each on 32 vCPUs (AMD EPYC, Intel Xeon).", "def2-TZVPD single points in PySCF, in four functionals in SMD water, and in ωB97M-V also in C-PCM and a vacuum, 10 runs (29 atoms): 531 to 846 s each on 8 vCPUs (AMD EPYC, Intel Xeon).", "search by a learned potential (OrbMol-v2) plus a model of solvation, 3 runs (12 to 17 atoms): 17 to 428 s each on 16 vCPUs (AMD EPYC, Intel Xeon).", "relaxation of the lowest candidates by B3LYP-D4 in C-PCM water, in PySCF, 4 runs (3 to 17 atoms): 17 to 276 s each on 4 vCPUs (AMD EPYC).", "vibrations by B3LYP-D4 in C-PCM water, in PySCF, 3 runs (3 to 12 atoms): 7 to 205 s each on 4 vCPUs (AMD EPYC).", "vibrations by B3LYP-D4 in C-PCM water, in PySCF, 2 runs (17 atoms): 212 to 293 s each on 16 vCPUs (AMD EPYC).", "search by a learned potential (OrbMol-v2) plus a model of solvation, 2 runs (3 to 8 atoms): 10 to 161 s each on 4 vCPUs (AMD EPYC).", "relaxation of the lowest candidates by B3LYP-D4 in C-PCM water, in PySCF (17 atoms): 435 s on 8 vCPUs (AMD EPYC).", "def2-TZVPD single points in PySCF, in four functionals in SMD water, and in ωB97M-V also in C-PCM and a vacuum, 5 runs (3 to 17 atoms): 18 to 302 s each on 4 vCPUs (AMD EPYC)."]}